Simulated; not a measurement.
{"formula": "Y2BiO2", "space_group": "I4/mmm", "property": "vacancy", "of": {"defect": "Bi vacancy", "charge": 0}, "method": {"name": "r²SCAN supercell, relaxed in a fixed cell", "program": "dft", "known_error": "In 25 pure metals the vacancy's energy was 0.3 eV from the measured one on average and up to 1.1 eV off; no alloy or metallic compound was checked, and of magnetic compounds only two oxides, whose O vacancies were 0.3 and 0.9 eV too high."}, "notes": ["It is in a supercell of 60 atoms that repeats every 10.9 Å.", "Its cell was run without spin, so no moment was looked for.", "In the compound the chemical potential of Bi is at most its element's, and wherever it is lower, the vacancy costs less by as much.", "The values leave out spin–orbit coupling."], "caution": "Some of these results are doubtful; see the notes after them.", "structure": {"cell": {"a": 3.869, "c": 13.49}, "sites": [["Y", "4e", 0, 0, 0.3314], ["Bi", "2a", 0, 0, 0], ["O", "4d", 0, 0.5, 0.25]], "relaxed_in": "r²SCAN", "starting_structure": "a calculated one from the Materials Project"}, "values": {"formation_energy_with_its_atom_put_in_its_element_eV": 1.08, "the_same_with_no_atom_moved_eV": 1.6, "element_as": "rhombohedral Bi (space group R-3m)", "change_of_net_moment_muB": null}, "ground_state": {"method": "r²SCAN", "program": "dft", "energy_above_hull_meV_per_atom": 0, "magnetic_order": "none"}, "notes_on_the_results": {"notes": ["Relaxing moves the nearest atoms: 8 Y by 0.03 Å outwards on average; 4 Bi by 0.09 Å inwards on average; 8 O by 0.10 Å inwards on average.", "A learned potential (PET-OMat) gave DFT its first guess. It finds the crystal itself ready to distort, which may be its own error, so it didn't look for other minima, and one may be lower."]}, "run_times": {"this_property": ["The learned potential PET-OMat, relaxations of a supercell with a vacancy (59 atoms, 1 defect position): 22 s on 16 vCPUs (Intel Xeon).", "r²SCAN relaxation in a fixed cell, 2 runs (16 k-points): 2.1 min (60 atoms, 4 steps) and 5.1 min (59 atoms, 6 steps) on 16 vCPUs (Intel Xeon).", "r²SCAN single point, 3 runs: from 17 s (5 atoms, 1,728 k-points) to 2.3 min (59 atoms, 144 k-points) on 16 vCPUs, summing to 3.0 min.", "r²SCAN single point (5 atoms, 192 k-points): 10 s on 4 vCPUs (Intel Xeon).", "Together these used 2.8 vCPU-hours.", "Its runs, timed or not, include those on the perfect crystal, but not any shared ones behind its element's energy."]}}